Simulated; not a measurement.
{"formula": "Li4FePdO6", "space_group": "C2", "property": "refractive index and optical absorption", "method": {"name": "r²SCAN+U by independent particles, moved to HSE06's gap, without excitons, local fields, phonons or spin–orbit coupling", "program": "dft", "known_error": "We have no test on magnets, and in our tests on 54 other crystals with direct gaps over 1.2 eV, it missed the refractive index measured below the gap by 3% on average."}, "notes": ["HSE06 can hold up moments and open a false gap in a compound that is really a metal, as many with one d electron or a mixed valence are.", "The onsets share the error of HSE06's gap. In our tests on 44 magnetic insulators of 3d metals, HSE06 missed the measured gap, mostly an edge of absorption, by 0.7 eV on average, and was usually too wide.", "Coordinates of k are in the reciprocal axes of the conventional cell.", "The remaining notes are on the crystal's structure and ground state.", "In our tests on oxides, the gap in r²SCAN with a U missed measured ones by 0.5 eV on average, and was about as often too wide as too narrow.", "r²SCAN+U can choose the wrong magnetic order, or give one to a crystal that really has none."], "caution": "Some of these results are doubtful; see the notes after them.", "structure": {"cell": {"a": 5.02, "b": 8.799, "c": 5.036, "beta": 108.85}, "sites": [["Li", "2a", 0, 0, 0], ["Li", "2a", 0, 0.321, 0], ["Li", "2a", 0, 0.6728, 0], ["Li", "2b", 0, 0.1663, 0.5], ["Fe", "2b", 0, 0.494, 0.5], ["Pd", "2b", 0, 0.8285, 0.5], ["O", "4c", 0.2289, 0.6629, 0.7332], ["O", "4c", 0.235, 0.4899, 0.2779], ["O", "4c", 0.2506, 0.3395, 0.7403]], "relaxed_in": "r²SCAN+U (U = 2.5 eV on Fe)", "starting_structure": "a calculated one from the Open Quantum Materials Database"}, "values": {"refractive_index_at_long_wavelengths": 2.58, "electronic_permittivity": 6.65, "refractive_index_at_589_nm": 2.6, "refractive_index_at_589_nm_by_polarisation": {"at 39° from c": 2.17, "along b": 2.69, "at 20° from a": 2.9}, "birefringence_at_long_wavelengths": 0.215, "birefringence_at_589_nm": 0.729, "abbe_number": null, "onset_of_direct_absorption_at_1_per_μm_eV": 1.44, "onset_above_band_gap_eV": 0.19, "onset_of_direct_absorption_at_10_per_μm_eV": 1.53, "direct_absorption_at_589_nm_per_μm": 1.8, "efficiency_of_an_ideal_solar_cell_0.5_μm_thick_by_direct_absorption_percent": 25.7}, "ground_state": {"method": "r²SCAN+U", "program": "dft", "energy_above_hull_meV_per_atom": 15, "magnetic_order": "ferromagnetic", "kind_of_order_is_decided_in_this_method": false}, "notes_on_the_results": {"notes": ["Every transition is moved up by 1.17 eV, which makes the least direct gap 1.44 eV, as in HSE06. The band gap in HSE06 is 1.25 eV, and without phonons nothing is absorbed between the two.", "The transition across r²SCAN+U's least direct gap, at a point near k = (0.47, 0, −0.48), is weak: its Kane energy 2|p|²/m is 0.03 eV, as a mean over polarisations. No transition at that point up to 3.0 eV higher has a mean Kane energy of 1 eV. But absorption is strong just above that gap, so the transition across the least direct gap doesn't describe the edge.", "The polarisations' onsets lie close together: their spread, from where one reaches 1 per μm to where all do, is 0.04 eV.", "Up to 8 eV, the mean ε₂, smoothed by 0.1 eV, has peaks of 2.9 at 1.6 eV, 2.7 at 2.4 eV and 8.9 at 5.6 eV.", "Light of 589 nm lies above the direct gap, so the index there is the real part of a complex one, which we haven't tested and which can change fast with the wavelength. The mean index rises by 0.2151 from 656 to 486 nm, for an Abbe number of 7.5, which doesn't count, since the crystal absorbs at or near those wavelengths.", "Sunlight (AM1.5G) offers 37.6 mA/cm² above the band gap of 1.25 eV, of which a film 500 nm thick on a mirror, with no reflection at its front, absorbs 29.4 by direct transitions. With only the radiative loss of a perfect absorber with that gap, a film's efficiency would be 25.7%. That is as uncertain as the absorption near the edge.", "The shift exceeds the gap that it corrects, so the strength of the absorption near the edge is uncertain. Where that absorption is strong, the index is uncertain too, even at long wavelengths. In a magnet one shift for all transitions is crude, and those within an ion's own shell, which colour many such crystals, are missing.", "The remaining notes are on the crystal's structure and ground state.", "The magnetic order is undecided, since the lowest states are too close to rank with confidence.", "The gap depends on the order: in r²SCAN+U and on the same k-points, another state, with opposed spins and no net moment, has a gap that is 0.19 eV wider."]}, "run_times": {"this_property": ["HSE06 single point with band energies (12 atoms, 4×4×4 k-mesh, bands at 4 k-points, spin-polarised): 43 s on 16 vCPUs (Intel Xeon).", "r²SCAN+U single point with independent-particle optics (12 atoms, 8×8×8 k-mesh, 81 bands, k·p interpolation between the k-points, spin-polarised): 38 s on 16 vCPUs (AMD EPYC).", "r²SCAN+U single point with independent-particle optics (12 atoms, 8×8×8 k-mesh, 1 k-point for the optics, 24 empty bands, spin-polarised): 79 s on 16 vCPUs (Intel Xeon).", "Together these used 43 vCPU-minutes."]}}